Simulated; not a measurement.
{"formula": "NaTlCuI3", "space_group": "P2_1/m", "property": "electric field gradients and quadrupole couplings", "method": {"name": "r²SCAN+rVV10", "program": "dft", "known_error": "In our tests on 74 crystals, 83 quadrupole couplings of various elements lay typically 10% from the measured ones, and within 25% four times in five, though small ones can be far off."}, "notes": ["The gradients are for atoms at rest. Vzz is the tensor's principal value of largest size. A coupling is the size of eQVzz/h, for the isotope's tabulated quadrupole moment Q (Stone, IAEA, INDC(NDS)-0833, 2021). A site's number counts its element's sites in the structure's order.", "Spin–orbit coupling is left out, which can move the gradients at and beside Tl and I. In our tests it moved some heavy elements' by next to nothing, and Bi's in Bi₂Se₃ by over half.", "We haven't compared a gradient at Tl with measurement, so the known error doesn't cover it.", "The remaining notes are on the crystal's structure and ground state.", "r²SCAN binds monovalent Cu in halides too weakly against divalent Cu and the metal, by 0.3 to 0.5 eV for each Cu atom in our tests against measurement. So it makes the real CuCl, CuBr and CuI unstable, and halides with less Cu too stable.", "r²SCAN+rVV10 puts Cu's and Ag's filled d levels too high, so such a compound's gap is typically 1 to 2 eV too narrow, and can close.", "With spin–orbit coupling a gap in r²SCAN+rVV10 is usually too narrow, so it needn't be nearer the real one than the gap without."], "caution": "Some of these results are doubtful; see the notes after them.", "values": {"sites": {"Na": {"Vzz_1e21_V_per_m2": -0.125, "asymmetry": 0.57, "isotope": "23Na", "quadrupole_coupling_size_MHz": 0.313, "highest_NQR_line_MHz": 0.165}, "Tl": {"Vzz_1e21_V_per_m2": 5.25, "asymmetry": 0.82}, "Cu": {"Vzz_1e21_V_per_m2": -0.74, "asymmetry": 0.31, "Vzz_axis": "at 53° to its shortest bond (to I)", "isotope": "63Cu", "quadrupole_coupling_size_MHz": 3.92, "highest_NQR_line_MHz": 1.99}, "I1": {"Vzz_1e21_V_per_m2": 8.52, "asymmetry": 0.54, "isotope": "127I", "quadrupole_coupling_size_MHz": 142, "highest_NQR_line_MHz": 40.4}, "I2": {"Vzz_1e21_V_per_m2": -26.1, "asymmetry": 0.42, "isotope": "127I", "quadrupole_coupling_size_MHz": 434, "highest_NQR_line_MHz": 126}, "I3": {"Vzz_1e21_V_per_m2": 18.4, "asymmetry": 0.46, "isotope": "127I", "quadrupole_coupling_size_MHz": 306, "highest_NQR_line_MHz": 88.3}}}, "structure": {"cell": {"a": 9.803, "b": 4.341, "c": 9.792, "beta": 104.29}, "sites": [["Na", "2e", 0.1572, 0.25, 0.136], ["Tl", "2e", 0.6882, 0.25, 0.2202], ["Cu", "2e", 0.5625, 0.25, 0.571], ["I", "2e", 0.0524, 0.25, 0.8088], ["I", "2e", 0.2917, 0.25, 0.4745], ["I", "2e", 0.6054, 0.25, 0.8532]], "relaxed_in": "r²SCAN+rVV10", "starting_structure": "a calculated one from the Alexandria database"}, "ground_state": {"method": "r²SCAN+rVV10", "program": "dft", "energy_above_hull_meV_per_atom": 33, "magnetic_order": "none"}, "notes_on_the_results": {"notes": ["By Löwdin's projections, Cu's d orbitals hold 9.89 electrons, and dxy + dx²−y² − (dxz + dyz)/2 − dz² is −0.01, with z along the axis of Vzz. These counts move charge from anions to cations, so they compare only between sites with like neighbours, and to about 0.03 electron. A positive imbalance makes Vzz more positive, but uneven p orbitals, which aren't counted, often outweigh it.", "Where the asymmetry is near 1, Vzz's sign and axis say little."]}, "run_times": {"this_property": ["r²SCAN+rVV10 single point with electric field gradients (12 atoms, 90 k-points): 17 s on 16 vCPUs (Intel Xeon).", "r²SCAN+rVV10 single point (12 atoms, 90 k-points): 21 s on 16 vCPUs (Intel Xeon).", "Together these used 10 vCPU-minutes."]}}